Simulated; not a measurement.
{"formula": "La2ZnGe3", "space_group": "Pmm2", "property": "plasma frequency and Fermi velocity", "method": {"name": "r²SCAN", "program": "The DFT code and BoltzTraP2 26.3.1", "known_error": "In our tests on 28 metals, its plasma frequencies missed the measured ones by 13% in the median and were mostly too high, most of all in the magnets Fe and FeSn, at 1.7 and 2.6 times the measured."}, "notes": ["BoltzTraP2 interpolated the bands from 1694 irreducible k-points. The sums over the Fermi surface are at 300 K, without spin–orbit coupling. The plasma frequency is Drude's, unscreened. All electrons are taken to have one mean free path λ, which isn't calculated. Correlations that make electrons heavier are left out."], "structure": {"cell": {"a": 4.416, "b": 4.339, "c": 7.288}, "sites": [["La", "1a", 0, 0, 0], ["La", "1b", 0, 0.5, 0.4876], ["Zn", "1c", 0.5, 0, 0.6656], ["Ge", "1c", 0.5, 0, 0.3313], ["Ge", "1d", 0.5, 0.5, 0.1597], ["Ge", "1d", 0.5, 0.5, 0.8188]], "relaxed_in": "r²SCAN", "starting_structure": "a calculated one from the Alexandria database"}, "values": {"plasma_frequency_eV": 3.21, "rms_fermi_velocity_1e5_m_per_s": 5.46, "resistivity_times_mean_free_path_1e-16_ohm_m2": 27.3, "lowest_plasma_frequency_eV": 2.49, "highest_plasma_frequency_eV": 3.59, "resistivity_times_mean_free_path_along_best_axis_1e-16_ohm_m2": 23.4, "resistivity_times_mean_free_path_along_worst_axis_1e-16_ohm_m2": 39.7}, "ground_state": {"method": "r²SCAN", "program": "dft", "energy_above_hull_meV_per_atom": 22, "magnetic_order": "none"}, "notes_on_the_results": {"notes": ["The plasma frequency is 3.59 eV along b, 3.45 along c and 2.49 along a, with a root mean square of 3.21. On their own k-mesh, these sums have 0.31 states per eV and atom at the Fermi level.", "The resistivity times λ is 23.4 × 10⁻¹⁶ Ω m² along b, 23.8 along c and 39.7 along a, with a harmonic mean of 27.3."]}, "run_times": {"this_property": ["r²SCAN single point with band energies (6 atoms, 336 k-points, bands at 105 k-points): 21 s on 4 vCPUs (Intel Xeon).", "r²SCAN single point with band energies, 6 runs (6 atoms, 336 k-points): from 10 s (bands at 320 k-points) to 38 s (bands at 1,694 k-points) on 16 vCPUs, summing to 1.9 min.", "BoltzTraP2, band interpolation and Boltzmann transport, 4 runs (6 atoms, 4 bands): from 4 s (105 irreducible k-points) to 15 s (1,694 irreducible k-points) on 4 vCPUs (AMD EPYC), summing to 29 s.", "Together these used 34 vCPU-minutes."]}}